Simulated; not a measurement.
{"formula": "TaCoNi6", "space_group": "P4/mmm", "property": "plasma frequency and Fermi velocity", "method": {"name": "r²SCAN", "program": "The DFT code and BoltzTraP2 26.3.1", "known_error": "In our tests on 28 metals, its plasma frequencies missed the measured ones by 13% in the median and were mostly too high, most of all in the magnets Fe and FeSn, at 1.7 and 2.6 times the measured."}, "notes": ["BoltzTraP2 interpolated the bands from 3458 irreducible k-points. The sums over the Fermi surface are at 300 K, without spin–orbit coupling, averaged over magnetic domains. The plasma frequency is Drude's, unscreened. All electrons are taken to have one mean free path λ, which isn't calculated. Correlations that make electrons heavier are left out.", "These are the figures of the magnetic order that is given, and can change much with that order.", "The remaining notes are on the crystal's structure and ground state.", "r²SCAN puts the magnetic metals Cr, Fe and Co too low in energy beside many of their compounds, so one that has been made can seem unstable, most of all where that element is among its competing phases.", "r²SCAN can give a metal moments that are too large, or that the real one lacks, and can choose the wrong order."], "structure": {"cell": {"a": 5.067, "c": 3.539}, "sites": [["Ta", "1a", 0, 0, 0], ["Co", "1c", 0.5, 0.5, 0], ["Ni", "2f", 0, 0.5, 0], ["Ni", "4k", 0.2549, 0.2549, 0.5]], "relaxed_in": "r²SCAN", "starting_structure": "a calculated one from the Alexandria database"}, "values": {"plasma_frequency_eV": 2.56, "rms_fermi_velocity_1e5_m_per_s": 1.96, "resistivity_times_mean_free_path_1e-16_ohm_m2": 17.1, "lowest_plasma_frequency_eV": 2.34, "highest_plasma_frequency_eV": 2.96, "resistivity_times_mean_free_path_along_best_axis_1e-16_ohm_m2": 12.8, "resistivity_times_mean_free_path_along_worst_axis_1e-16_ohm_m2": 20.6}, "ground_state": {"method": "r²SCAN", "program": "dft", "energy_above_hull_meV_per_atom": 48, "magnetic_order": "antiferromagnetic"}, "notes_on_the_results": {"notes": ["The plasma frequency is 2.34 eV in the ab plane and 2.96 along c, with a root mean square of 2.56. On their own k-mesh, these sums have 0.75 states per eV and atom at the Fermi level.", "The resistivity times λ is 20.6 × 10⁻¹⁶ Ω m² in the ab plane and 12.8 along c, with a harmonic mean of 17.1."]}, "run_times": {"this_property": ["r²SCAN single point with band energies, 29 runs (16 atoms, 512 k-points, spin-polarised): from 38 s (bands at 160 k-points) to 3.1 min (bands at 289 k-points) on 16 vCPUs, summing to 49 min.", "BoltzTraP2, band interpolation and Boltzmann transport, 4 runs (16 atoms, 28 bands): from 7 s (88 irreducible k-points) to 14 s (1,285 irreducible k-points) on 4 vCPUs, summing to 38 s.", "BoltzTraP2, band interpolation and Boltzmann transport (16 atoms, 28 bands, 3,458 irreducible k-points): 1.9 min on 32 vCPUs (AMD EPYC).", "Together these used 14 vCPU-hours."]}}